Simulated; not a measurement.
{"subject": "Segregation of Ni in place of Al to the coincidence interface of NiAl(110) with O-terminated α-quartz SiO2(0001)", "series": ["Guests in place of Al at the coincidence interface of NiAl(110) with O-terminated α-quartz SiO2(0001), in which the guest changes", "Ni in place of Al at the interfaces of NiAl (CsCl type), in which the other material or the faces that meet changes"], "method": "Plane-wave PAW r²SCAN, at a cutoff of 540 eV, with no spin–orbit coupling, zero-point energy or entropy. The periodic cell has 320 sites and one guest for every 1.74 nm² of the interface, 8.6 Å from its images. Its size is fixed, and its second interface, whose atoms are held, is 12.1 Å away across the NiAl. The learned potential PET-MAD proposed forms at the interface from 118 starts. r²SCAN relaxed 8 of those forms, mostly the likeliest to be lowest. The perfect crystal, in a cell of 128 sites, was searched likewise. A guest beside a vacancy wasn't tried, and a large one may lie lower there. Nor was it tried on the sites of the SiO2 or inside that, where it may lie lower. Relaxations ran to 0.015 eV/Å, looser than the program's default, on 2 k-points with a Gaussian smearing of 0.25 eV. Each energy is a single point on 14 k-points, at a smearing of 0.15 eV, with a search for lower electronic states, extrapolated to no smearing. In those the program solves a few k-points and interpolates to the rest, which isn't its default, and the search's trials take a coarser mesh. The other cells' meshes are about as dense. The other methods are such single points on r²SCAN's lowest structures, scaled to their own volume of NiAl: PBEsol (510 eV, lengths × 0.9993) and RPBE (510 eV, lengths × 1.0186). Neighbours are an element's atoms up to 1.25 times as far as its nearest. A segregation energy is a form's energy less that of the guest's lowest form in the perfect crystal, so a negative one means that the interface binds it. Whether the guest would dissolve or precipitate isn't tested.", "known_errors": "In our tests on 6 cases at interfaces, twice the area moved the lowest segregation energy by 0.04 eV on average (8% of the mean size, and at most 0.11 eV), and the change in the work of separation by 0.07 eV on average (8% of the mean size, and at most 0.18 eV). Harder searches on other potentials found a form over 0.05 eV lower, in the bulk or at the interface, in none of 20 random cases, and on the faces in 4 of 20. None of those tests had a compound wire or SiO2. ", "lab_check": "Too few measurements could be compared to pass or fail our segregation energies at interfaces. Against the only one, a loosely measured enthalpy at Al's interface with Al₂O₃, r²SCAN bound the guest too weakly, by 57% of the measured size.", "clean_interface": {"method": "r²SCAN", "surface_cells_of_wire_and_partner": [15, 8], "angle_between_their_shortest_lattice_vectors_deg": 30.0, "wire_strain_percent": 0, "partner_principal_strains_percent": [2.9, 0.8], "wire_thickness_A": 12.1, "partner_thickness_A": 10.9, "wire_atoms_in_a_full_layer": 30, "wire_atoms_added_at_the_interface": 4, "wires_outer_layers": [{"atoms": 5, "spacing_from_the_partners_first_layer_A": 0.46}, {"atoms": 29, "spacing_from_the_partners_first_layer_A": 2.39}], "pairs_across_the_interface": {"Al-O": {"shortest_A": 1.72, "within_2.24_A": {"pairs_per_nm2": 14.4, "mean_A": 1.88}}, "Al-Si": {"shortest_A": 2.82}, "Ni-O": {"shortest_A": 2.18, "within_2.28_A": {"pairs_per_nm2": 1.1, "mean_A": 2.21}}, "Ni-Si": {"shortest_A": 3.21}}, "work_of_separation_J_m2": 5.68, "parted_face": "The faces keep the interface's own arrangement or number of atoms, so they aren't both perfect.", "work_of_adhesion_against_a_perfect_face_J_m2": 5.0, "work_of_parting_one_layer_within_the_wire_J_m2": 3.37, "bonds_that_the_partners_bare_face_formed_A": {"O-O": [1.44, 1.61, 1.61, 1.61, 1.61, 1.62, 1.62]}, "partner": "Every layer of it has distorted, by 0.31 to 1.19 Å.", "found_by": "learned potentials' searches over translations and the number of the wire's formula units, with the lowest forms relaxed in r²SCAN. The orientation and termination were chosen, and the interface was kept sharp.", "antisites": "The clean interface already has Ni on sites of the crystal's Al (1.3 to 1.6 Å from the plane). Sites here are named by their atoms in the clean cell. So a guest or vacancy in such an atom's place is really on the other sublattice, and its binding includes that antisite's removal, while the other element in its place restores the crystal's order."}, "in_the_perfect_crystal": [{"form": "in place of Al", "r²SCAN": {"site_without_the_guest": {"neighbours": "8 Ni at a mean 2.48 Å and 6 Al at a mean 2.86 Å", "Voronoi_volume_A3": 11.7}, "guest_to_neighbours_A": {"Ni": [2.49, 2.49, 2.49, 2.49, 2.5, 2.5, 2.5, 2.5], "Al": [2.8, 2.8, 2.8, 2.8, 2.81, 2.81]}, "guest_Voronoi_volume_A3": 11.7, "largest_move_of_the_host_A": 0.06, "guest_Bader_charge_e": -0.22, "guest_Hirshfeld_moment_muB": 0.0}, "PBEsol": {"guest_Hirshfeld_moment_muB": 0.0}, "RPBE": {"guest_Hirshfeld_moment_muB": 0.0}}], "at_the_interface": [{"form": "in place of Al, 3.5 Å from the plane", "such_places_per_nm2": 0.57, "r²SCAN": {"site_without_the_guest": {"neighbours": "8 Ni at a mean 2.45 Å and 6 Al at a mean 2.92 Å", "Voronoi_volume_A3": 11.5}, "guest_to_neighbours_A": {"Ni": [2.32, 2.45, 2.46, 2.46, 2.46, 2.46, 2.48, 2.5], "Al": [2.54, 2.6, 2.65, 2.99]}, "guest_Voronoi_volume_A3": 11.1, "largest_move_of_the_host_A": 0.13, "guest_Bader_charge_e": -0.41, "guest_Hirshfeld_moment_muB": 0.0, "segregation_energy_eV": -0.3}, "PBEsol": {"guest_Hirshfeld_moment_muB": 0.0}, "RPBE": {"guest_Hirshfeld_moment_muB": 0.0}}, {"form": "in place of Al, 3.5 Å from the plane", "such_places_per_nm2": 0.57, "r²SCAN": {"site_without_the_guest": {"neighbours": "8 Ni at a mean 2.46 Å and 6 Al at a mean 2.90 Å", "Voronoi_volume_A3": 11.5}, "guest_to_neighbours_A": {"Ni": [2.37, 2.42, 2.45, 2.46, 2.46, 2.5, 2.52, 2.53], "Al": [2.55, 2.56, 2.65, 2.94, 3.13]}, "guest_Voronoi_volume_A3": 11.2, "largest_move_of_the_host_A": 0.13, "guest_Bader_charge_e": -0.43, "guest_Hirshfeld_moment_muB": 0.0, "segregation_energy_eV": -0.24}}, {"form": "in place of Al, 3.4 Å from the plane", "such_places_per_nm2": 0.57, "r²SCAN": {"site_without_the_guest": {"neighbours": "8 Ni at a mean 2.46 Å and 6 Al at a mean 2.85 Å", "Voronoi_volume_A3": 11.4}, "guest_to_neighbours_A": {"Ni": [2.34, 2.43, 2.45, 2.45, 2.47, 2.49, 2.54, 2.58], "Al": [2.66, 2.66, 2.76, 2.76, 2.94, 2.97]}, "guest_Voronoi_volume_A3": 11.3, "largest_move_of_the_host_A": 0.09, "guest_Bader_charge_e": -0.27, "guest_Hirshfeld_moment_muB": 0.08, "segregation_energy_eV": -0.12}}, {"form": "in place of Al, 3.3 Å from the plane", "such_places_per_nm2": 0.57, "r²SCAN": {"site_without_the_guest": {"neighbours": "8 Ni at a mean 2.43 Å and 6 Al at a mean 2.90 Å", "Voronoi_volume_A3": 11.3}, "guest_to_neighbours_A": {"Ni": [2.32, 2.37, 2.41, 2.43, 2.43, 2.47, 2.48, 2.52], "Al": [2.65, 2.7, 2.79, 2.88, 2.89, 3.24]}, "guest_Voronoi_volume_A3": 11.1, "largest_move_of_the_host_A": 0.1, "guest_Bader_charge_e": -0.23, "guest_Hirshfeld_moment_muB": 0.0, "segregation_energy_eV": -0.08}}, {"form": "in place of Al, 3.3 Å from the plane", "such_places_per_nm2": 0.57, "r²SCAN": {"site_without_the_guest": {"neighbours": "7 Ni at a mean 2.45 Å and 6 Al at a mean 2.90 Å", "Voronoi_volume_A3": 12.8}, "guest_to_neighbours_A": {"Ni": [2.39, 2.45, 2.47, 2.49, 2.5, 2.52, 2.56], "Al": [2.53, 2.72, 2.78, 2.84, 2.91, 3.0]}, "guest_Voronoi_volume_A3": 12.4, "largest_move_of_the_host_A": 0.26, "guest_Bader_charge_e": -0.39, "guest_Hirshfeld_moment_muB": 0.0, "segregation_energy_eV": -0.05}}, {"form": "in place of Al, 1.4 Å from the plane", "such_places_per_nm2": 0.57, "r²SCAN": {"site_without_the_guest": {"neighbours": "6 Ni at a mean 2.43 Å, 6 Al at a mean 2.97 Å and 5 O at a mean 3.57 Å", "Voronoi_volume_A3": 14.0}, "guest_to_neighbours_A": {"Ni": [2.41, 2.43, 2.44, 2.45, 2.51, 2.51], "Al": [2.58, 2.76, 2.83, 2.84, 3.01, 3.03], "O": [3.14, 3.19, 3.54, 3.81, 3.89]}, "guest_Voronoi_volume_A3": 13.4, "largest_move_of_the_host_A": 0.39, "guest_Bader_charge_e": -0.41, "guest_Hirshfeld_moment_muB": 0.0, "segregation_energy_eV": -0.03}}, {"form": "in place of Al, 1.3 Å from the plane (the roomiest site)", "such_places_per_nm2": 0.57, "r²SCAN": {"site_without_the_guest": {"neighbours": "7 Ni at a mean 2.51 Å, 4 Al at a mean 2.99 Å and 2 O at a mean 3.17 Å", "Voronoi_volume_A3": 15.5}, "guest_to_neighbours_A": {"Ni": [2.41, 2.42, 2.42, 2.43, 2.44, 2.47, 2.86], "Al": [2.75, 2.85, 2.85, 3.13], "O": [3.1, 3.28, 3.86]}, "guest_Voronoi_volume_A3": 14.9, "largest_move_of_the_host_A": 0.13, "guest_Bader_charge_e": -0.08, "guest_Hirshfeld_moment_muB": 0.51, "segregation_energy_eV": 0.42}}, {"form": "in place of Al, 0.8 Å from the plane, towards the SiO2 (the tightest site)", "such_places_per_nm2": 0.57, "r²SCAN": {"site_without_the_guest": {"neighbours": "4 O at a mean 1.91 Å", "Voronoi_volume_A3": 9.9}, "guest_off_that_site_A": 0.4, "guest_to_neighbours_A": {"O": [2.12, 2.14, 2.18, 2.26], "Ni": [2.34, 2.89], "Al": [2.44, 2.64, 3.02], "Si": [2.73, 3.19, 3.31]}, "guest_Voronoi_volume_A3": 12.2, "largest_move_of_the_host_A": 1.04, "guest_Bader_charge_e": 0.29, "guest_Hirshfeld_moment_muB": 0.95, "segregation_energy_eV": 1.54}}], "lowest_form": {"segregation_energy_eV": {"r²SCAN": -0.3, "PBEsol": -0.31, "RPBE": -0.26}, "agreement": "The methods agree on the sign. In r²SCAN, PBEsol and RPBE the interface binds the guest. They span 0.05 eV, or 16% of the largest."}, "cohesion": {"method": "The cell is parted between its two materials by 13 Å of vacuum, with a dipole correction, and relaxed. The change in the work of separation is the guest's energy on the faces less that in its lowest form at the interface (Rice and Wang's measure), so a positive one strengthens it and a negative one embrittles it. This is ideal brittle parting, with no plasticity, and it matters only as far as the guest gathers there. r²SCAN relaxed 5 of the potential's forms on the faces. The two materials stay joined at the cell's second interface.", "lab_check": "This sort missed its lab check, of the sign of a guest's effect on adhesion. With the guest in the lowest form that counted on either face, r²SCAN (in some cases r²SCAN+rVV10) had the right sign in 12 of 13 cases where it lowers a measured adhesion, and in 6 of 11 where it raises one (3 of 11 before we found values on oxides' faces unsound, and stopped counting them). With the guest kept on the wire's face those were 9 of 13 and 9 of 11. Most of the measurements are loose, and a bare face can be far more reactive than a real one.", "doubts": ["The bare oxygen-rich face is far more reactive than a real one, and the lowest way of pairing its oxygens wasn't searched for.", "Some of these results are doubtful; see the notes after them."], "with_the_guest_on_the_face_of_the_wire": {"form": "0.3 Å beneath the outermost plane of the face of NiAl, with one Al site left empty 2.3 Å away", "r²SCAN": {"site_without_the_guest": {"neighbours": "2 Ni at a mean 2.41 Å and 3 Al at a mean 2.79 Å"}, "guest_off_that_site_A": 2.3, "guest_to_neighbours_A": {"Al": [2.28, 2.34, 2.35], "Ni": [2.34, 2.54, 2.71]}, "largest_move_of_the_host_A": 0.28, "guest_Bader_charge_e": -1.14, "guest_Hirshfeld_moment_muB": 0.0, "change_in_work_function_eV": -0.03, "segregation_energy_eV": -1.32}, "PBEsol": {"guest_Hirshfeld_moment_muB": 0.0}, "RPBE": {"guest_Hirshfeld_moment_muB": 0.0}, "change_in_work_of_separation_eV_per_guest": {"r²SCAN": -1.02, "PBEsol": -0.83, "RPBE": -1.02}, "at_this_coverage": {"r²SCAN": {"J_m2": -0.09, "percent_of_the_clean_work": -1.7}}, "agreement": "The methods agree on the sign. In r²SCAN, PBEsol and RPBE it lowers the work of this parting, which may not be the easiest. They span 0.19 eV, or 19% of the largest."}, "with_the_guest_on_the_face_of_the_other_material": "No value is given. That parting may be the easier one.", "notes_on_the_results": {"doubts": ["In r²SCAN, PBEsol and RPBE, on the faces, the cell without the guest is magnetic, and the guest can change its moments.", "The clean NiAl parts more easily within itself, so this isn't where the joint would break, and its own atoms may also gain by staying on the other face.", "So its faces are metastable, and the value of a guest that disturbs them is unsure by up to about 1.0 eV."]}}, "structure": {"about": "The lowest form at the interface, relaxed in r²SCAN, in Å, from the guest outwards. The interface is normal to z.", "cell": [[8.591, 0.0, 0.0], [0.0, 20.248, 0.0], [-0.206, -1.118, 22.998]], "atoms": "Ni 0.00 0.00 0.00; Ni 1.41 -0.03 1.85; Ni -1.28 0.01 2.09; Ni -1.35 -0.01 -2.05; Ni -1.27 2.06 0.45; Ni 1.43 -1.99 0.19; Ni 1.61 0.00 -1.87; Ni -1.21 -2.11 0.48; Ni 1.50 1.98 0.22; Al -2.54 -0.02 0.07; Al 0.09 1.95 -1.71; Al 0.10 -1.97 -1.77; Al 2.99 -0.02 0.14; Al 0.28 -2.00 2.52; Al 0.28 1.97 2.60; Al -2.72 2.02 -1.73; Al -2.67 -2.05 -1.81; Al 0.17 -0.02 -3.92; Al 3.01 2.02 -1.75; Al 3.02 -2.03 -1.78; Al 0.13 4.04 0.27; Ni 3.04 -1.90 1.96; Al 0.20 -4.08 0.36; Ni 2.89 1.90 2.29; Al -2.74 -1.93 2.46; Al -2.87 2.08 2.48; Ni -3.98 -2.00 0.19; Ni -1.33 2.01 -3.77; Ni -4.06 0.04 1.90; Ni -4.12 -0.03 -1.85; Ni 1.57 2.01 -3.76; Ni -1.33 4.03 -1.66; Ni -4.11 1.98 0.28; Ni -1.27 -2.04 -3.89; Ni -1.24 -4.07 -1.69; Ni 1.60 -2.02 -3.85; Ni 1.57 -4.03 -1.70; Al -1.67 0.55 4.30; Ni 1.57 4.04 -1.70; Al 2.95 -0.25 3.73; Ni -1.18 4.07 2.23; Al -2.77 -0.03 -3.95; Ni 1.54 4.05 2.16; Al -2.65 -4.05 0.32; O -0.11 1.40 4.67; Al -2.73 4.02 0.41; Ni -1.21 -4.16 2.28; Al 3.01 0.00 -3.88; Al 2.94 -3.93 0.38; Al 3.02 3.95 0.32; O 0.13 -3.27 3.81; O 1.60 -0.62 4.81; Al 0.11 4.02 -3.70; Al 0.19 -4.04 -3.76; O -2.69 2.02 4.44; O -2.85 -2.47 4.15; Si 1.00 0.63 5.57; Al 2.50 3.33 4.23; Ni -4.16 2.02 -3.78; Ni -4.13 4.03 -1.65; Ni -4.14 -4.04 -1.66; Ni -4.17 -2.05 -3.84; Al 0.10 2.02 -5.72; Ni -1.29 -0.03 -5.95; Ni -4.14 -3.96 2.10; Al -2.73 -4.05 -3.73; Al -2.74 4.04 -3.75; O -2.05 -0.56 5.81; Ni -1.23 -6.07 0.42; Ni 1.64 -0.01 -6.02; Ni -1.30 6.08 0.46; Ni 1.53 6.05 0.30; Al 0.15 -2.05 -5.90; Al 3.01 4.05 -3.72; Al 0.10 6.06 -1.67; Al 0.19 -6.08 -1.62; Al 3.01 -4.05 -3.79; Ni 1.62 -6.09 0.43; Ni -4.24 4.10 2.33; O 2.20 1.72 5.87; O 4.21 -0.40 4.95; Si 0.92 -4.29 4.81; Si -3.43 -1.60 5.35; Al 0.23 -6.19 2.51; Al 0.22 6.13 2.65; Al -2.76 2.03 -5.80; Al -2.70 -2.06 -5.88; O 1.55 -5.45 3.79; Al 2.97 2.07 -5.78; Al -2.72 -6.06 -1.60; Al -2.72 6.07 -1.63; Al 3.03 -2.04 -5.87; O 0.26 0.12 6.92; O 1.46 4.18 5.33; Al 3.02 -6.04 -1.60; O 2.10 -3.52 5.63; Al 3.04 6.04 -1.66; Al -2.72 -6.04 2.48; Al 2.94 6.06 2.23; Si -3.33 3.10 5.51; Ni -1.31 4.01 -5.77; Al -2.63 6.05 2.77; Ni -1.27 -4.08 -5.74; Ni -1.25 -6.07 -3.60; Ni -1.34 6.06 -3.66; Ni 1.54 4.06 -5.76; Ni 1.56 6.06 -3.67; Ni 1.64 -6.08 -3.63; Ni -4.06 6.05 0.43; Al 3.02 -6.06 2.73; Ni -4.22 -6.00 0.51; O 4.10 3.88 4.73; Si -1.22 -0.41 7.27; Ni 1.67 -4.06 -6.02; Ni 4.35 0.02 -6.07; O -2.24 4.14 6.07; O -0.07 -5.09 5.86; Al 0.18 0.01 -7.95; O 0.62 6.60 4.42; Ni 1.38 2.12 -7.61; Ni -1.26 2.09 -7.65; Si 0.99 5.64 5.68; O -4.08 -2.58 6.48; Al 0.14 8.09 0.30; Si 3.13 1.87 7.23; Al 0.17 -8.11 0.35; O -1.31 -1.88 7.83; O -3.98 2.29 6.77; Si 3.05 -3.19 6.91; Ni -4.19 -6.05 -3.62; Ni -1.33 -1.92 -7.87; Ni 1.60 -2.16 -7.76; Ni -4.12 6.07 -3.73; Al 0.09 6.04 -5.59; Ni -4.20 4.10 -5.84; Al 0.24 -6.10 -5.59; Ni -4.19 -4.06 -5.93; Ni -1.28 -8.08 -1.62; O -2.38 6.64 4.47; Ni 1.59 8.05 -1.69; Ni -1.31 8.11 -1.66; Ni 1.61 -8.11 -1.63; Al -2.75 0.11 -7.97; O -1.88 0.69 8.22; Ni -1.31 -8.09 2.20; Ni -1.25 8.11 2.18; O -3.98 -6.48 3.86; O 2.41 -2.10 7.93; Al -2.74 -8.10 0.35; O 3.11 0.46 7.99; Ni 1.64 8.16 2.12; Al -2.74 8.14 0.38; Ni 1.66 -8.15 2.18; O -0.81 3.15 7.96; Al 3.07 8.08 0.26; Al 3.05 -8.09 0.32; Al -2.74 -6.08 -5.53; Si -1.31 4.55 7.32; O -2.62 -5.83 5.99; Al 2.99 0.24 -8.23; O -0.11 5.54 6.85; Al 2.97 6.11 -5.64; Al -2.66 6.11 -5.81; Al 0.07 -4.12 -7.85; Al 0.19 -8.10 -3.65; Al 0.14 8.09 -3.68; Al 3.02 -6.08 -5.77; Al 0.01 4.25 -7.87; Si -1.26 -5.61 6.85; Ni -4.05 -2.02 -7.76; O 2.44 3.01 8.13; Ni -4.21 2.28 -7.66; Ni -4.13 8.10 -1.71; Ni -4.15 -8.10 -1.67; Al -2.63 -4.20 -7.85; Al -2.74 -8.09 -3.63; Al -2.70 4.18 -7.83; O -1.51 -4.49 7.99; Al 2.24 7.85 4.44; Al -2.71 8.10 -3.70; O 2.27 6.65 6.11; Si -1.32 2.02 9.00; Si 2.73 -0.83 8.89; Ni -4.22 8.05 2.30; Al 3.01 8.09 -3.74; Al 3.04 -8.11 -3.68; Al 2.82 4.23 -7.93; Ni -4.16 -8.18 2.25; Si -1.46 -3.14 8.84; Si -3.46 -7.06 5.33; O 3.23 -4.59 7.70; O -0.48 -0.75 -9.50; O -2.09 1.16 -9.34; Ni -1.27 -6.17 -7.31; O 2.41 -0.99 -9.40; Ni 1.48 6.23 -7.47; Al 3.05 -4.35 -8.28; O 1.38 -0.57 9.75; Ni -1.33 -8.07 -5.53; Si -3.27 7.65 5.34; Ni 1.35 -6.20 -7.70; Ni -1.26 8.16 -5.66; Ni 1.70 -8.09 -5.66; O -0.05 1.64 9.90; O 4.05 8.05 4.46; O -1.36 -3.86 -9.20; Ni 1.47 8.13 -5.78; Ni -0.90 6.72 -7.58; O 3.59 1.50 -9.41; Ni -1.24 -10.11 0.29; O -2.55 -8.36 5.25; O -0.15 -3.05 9.79; Al 0.18 10.12 -1.69; O -2.06 5.43 8.46; Ni 1.59 -10.14 0.31; O 3.79 -7.39 6.15; O -1.41 4.55 -9.18; O -0.99 -7.02 7.62; Si 2.65 4.27 9.12; Al 0.12 -10.12 2.57; O 3.20 5.54 8.28; O -2.57 2.57 9.83; Ni -3.89 -6.19 -7.51; O -3.82 7.05 6.76; Si -1.13 0.41 -10.44; O -2.83 -3.01 9.68; Ni 4.28 6.05 -7.56; O 1.39 -8.52 6.14; Si 3.30 6.86 7.39; Al -2.71 10.13 -1.69; O 3.74 -3.19 -9.46; O 4.03 -1.06 9.82; Al 3.01 10.10 -1.72; Ni -2.71 -10.16 2.21; Ni -4.06 8.11 -5.78; O 2.65 3.98 -9.65; Si 0.84 0.60 10.75; O -0.26 -9.84 4.45; Si 2.71 -5.65 8.80; Ni -4.14 -8.13 -5.79; Al 3.07 -10.13 2.37; Ni -1.23 10.13 -3.68; Al -2.09 -9.75 4.36; O 1.96 9.30 5.32; Ni 1.58 10.10 -3.76; O 1.23 4.65 9.79; O 1.37 -5.12 9.53; Ni -4.17 -10.12 0.27; O 2.26 -7.06 8.16; O -2.40 9.07 5.85; Si 3.23 -1.97 -10.40; O 0.14 1.23 -11.02; Si 2.68 -8.13 7.04; Ni 0.14 -8.25 -7.41; Si 3.33 2.75 -10.43; O 2.60 -5.61 -9.49; Si 0.81 -4.05 10.59; Si -3.48 -1.90 10.67; Si 0.80 -9.96 5.70; O -2.22 -1.04 11.24; Ni -4.17 10.10 -3.74; O 3.73 3.89 10.23; O 2.18 1.28 11.31; Al 3.05 8.18 -7.66; Al -0.46 -6.95 -9.31; Si -1.79 6.82 9.24; Al -2.49 -8.22 -7.90; Si -1.10 -4.48 -10.73; O -1.62 8.11 8.26; Al 0.17 10.19 -5.79; Al 2.95 -8.25 -7.82; O -4.00 -1.36 -11.02; O 0.11 -3.58 -11.27; Si -1.47 5.81 -10.24; O -0.04 9.65 6.92; Al -2.65 10.15 -5.58; Al -2.92 8.02 -8.30; Al 0.47 8.57 -8.25; O 2.82 8.17 8.20; Si -3.58 3.21 10.91; O -1.81 7.15 -9.42; O 2.08 -3.37 11.31; Si -1.49 -8.13 8.71; Al 2.98 10.10 -5.76; Si -1.57 9.40 7.31; O 3.90 -5.85 9.85; O -3.82 3.17 -11.06; O -0.45 6.67 10.17; Si 0.57 5.63 10.90; O -0.62 -5.99 -10.71; O -0.05 5.90 -11.01; Ni -1.46 9.85 -7.54; O -2.67 -7.53 9.64; O 4.05 7.43 -9.27; O -2.09 -9.48 8.00; O 3.26 -9.47 7.75; O -3.14 7.10 10.10; O -1.66 -8.30 -9.64; O -0.20 -8.53 9.60; O -2.63 5.53 -11.31; Si 3.10 -6.82 -10.46; O 2.07 8.87 -9.13; O -2.66 -5.51 11.39; O 3.27 -8.14 -9.55; Si -3.57 -6.65 10.67; Ni -3.95 10.09 -7.46; O -0.50 9.58 -9.39; Si 3.03 9.63 8.86; Si 3.01 8.21 -10.31; O -4.08 -6.46 -11.22; O 2.03 7.46 -11.34; Si 0.84 -9.25 10.60; O 1.79 -8.19 11.35; Si -1.02 -9.57 -10.44; Si -3.66 8.44 10.84; O 1.73 -10.29 9.75; O -4.23 9.53 9.79; O 0.23 -8.99 -11.28; O 3.92 9.22 -11.15; O -2.17 10.14 -11.41"}, "run_times": ["relaxations with the learned potential PET-MAD, which propose the guest's sites, 3 runs (128 to 320 atoms): 70 to 1,827 s each on 16 vCPUs (AMD EPYC, Intel Xeon).", "r²SCAN relaxation, 2 runs (128 atoms): 140 to 392 s each on 8 vCPUs (AMD EPYC).", "r²SCAN single point, with a search for lower electronic states, in the DFT code, 2 runs (128 to 320 atoms): 41 to 516 s each on one H100.", "r²SCAN single point, with a search for lower electronic states, in the DFT code (128 atoms): 538 s on 16 vCPUs (AMD EPYC).", "PBEsol stresses of the perfect crystal, for its lattice, in the DFT code (2 atoms): 5 s on 16 vCPUs (AMD EPYC).", "PBEsol single point, with a search for lower electronic states, in the DFT code, 6 runs (128 to 320 atoms): 19 to 124 s each on one H200.", "RPBE stresses of the perfect crystal, for its lattice, in the DFT code (2 atoms): 7 s on 16 vCPUs (AMD EPYC).", "RPBE single point, with a search for lower electronic states, in the DFT code, 5 runs (128 to 320 atoms): 22 to 150 s each on one H200.", "RPBE single point, with a search for lower electronic states, in the DFT code, 2 runs (128 to 320 atoms): 23 to 144 s each on one H100.", "r²SCAN relaxation, 17 runs (320 atoms): 18 to 131 s each on one H200.", "r²SCAN single point, with a search for lower electronic states, in the DFT code, 11 runs (320 atoms): 71 to 514 s each on one H200.", "r²SCAN relaxation, 2 runs (320 atoms): 82 to 87 s each on one H100.", "PBEsol single point, with a search for lower electronic states, in the DFT code (320 atoms): 154 s on one H100."]}